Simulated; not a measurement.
{"fragment": "CH2CN", "formula": "C2H2N", "face": "NiSi₂(111)", "about": "Part of a network of reactions for the thermal atomic layer deposition of NiSi2 on itself. The slab was cut from the crystal at rev-vdW-DF2's lattice (a = 5.437 Å), and is 10.9 Å thick, with its lowest 50% of atoms held and Si outermost. In rev-vdW-DF2 it had the lowest surface energy of 18 endings of 9 low-index faces that aren't polar, each in its smallest cell, at chemical potentials midway between those of the film's equilibria with its two neighbouring solids. In rev-vdW-DF2's tests of this slab with Cl, CO and an adatom, a finer k-mesh than the energies' moved an energy of adsorption by up to 0.02 eV (2.5%), a wider cell (where the site was the same) by 0.009 eV (1.1%), and more held layers by 0.01 eV (1.2%), where the percentages are of those energies' mean size.", "method": "Plane-wave PAW DFT. rev-vdW-DF2 made the structures and vibrations, from starts that learned potentials proposed, and r²SCAN+rVV10, optB88-vdW and RPBE are single points on those structures. optB88-vdW is close kin to rev-vdW-DF2, so their agreement shows little, and RPBE has no dispersion, so it binds large fragments too weakly. A star marks what is adsorbed. Each fragment is alone in its cell on a clean face, where a film that grows is crowded and rough. Energies are electronic, with no zero-point energy unless they say so. The slab is Ni36Si72, with its lowest 54 atoms held, in a cell of 1.15 nm² by 27.5 Å, with a dipole correction. Its k-mesh is 2×2 shifted for structures and 3×3 shifted for energies, which are extrapolated from a Gaussian smearing of 0.2 eV. Each energy had a search for lower electronic states. rev-vdW-DF2's also tested for a magnet, and the other methods have spin only where it found one. Free molecules and solids were relaxed in rev-vdW-DF2 too, in cells and meshes of their own, and each method has one cutoff for them and the slab. Atoms count as bonded within 1.22 times the sum of their covalent radii plus 0.1 Å, and hollows of different stacking aren't told apart. Wavenumbers are with the slab held still, so by the reduced mass the stretch of a bond to one of its atoms is too low, by up to about half where that atom is much the lighter.", "search": "The learned potential PET-MAD relaxed 112 starts, which were made by docking it at random sites. It then tried 64 changes to the lowest. Another learned potential relaxed 144 more starts. DFT relaxed 5 of the proposed structures.", "known_errors": ["Against 9 binding energies of H, O and small molecules on Ru, Rh and Ir, derived from measurements, the mean absolute error was 0.33 eV (29% of the mean size) in rev-vdW-DF2, 0.49 (43%) in r²SCAN+rVV10, 0.33 (29%) in optB88-vdW and 0.29 (25%) in RPBE. In rev-vdW-DF2, all of them were too strong. RPBE's error is mostly that of NH₃ and two alkanes, which it binds too weakly or not at all. In rev-vdW-DF2, 7 differences between them of over 0.2 eV (0.61 on average) were 25% off, and 100% had the right sign. So rev-vdW-DF2 missed our pass mark (0.2 eV and 25%, with differences under 50% off and 85% right in sign). Trends between faces are barely tested. No measured case had a halogen, a precursor or a large ligand, or was on Mo or a compound.", "A random 75 early fragments were searched again, about three times as hard and from another seed. In rev-vdW-DF2 that found a state over 0.1 eV lower (3% of a mean formation energy) in 6 of them, by at most 0.8 eV. The larger ones among them had had about 50 to 65 starts on PET-MAD, where later ones have 112."], "formation_energy_eV": {"reaction": "2 CH4(g) + NH3(g) → CH2CN* + 4.5 H2(g)", "rev-vdW-DF2": 2.98, "r²SCAN+rVV10": 3.31, "optB88-vdW": 2.85, "RPBE": 3.69, "range": "0.84 eV, 26% of their mean size (0.46 eV without RPBE)", "signs": "agree"}, "in_rev-vdW-DF2": {"bonded": "C to 1 Si; N to 1 Si", "bonds_to_the_slab_Å": {"C1–Si(s)": [2.06], "N5–Si(s)": [1.97]}, "own_bonds_Å": {"C1–H2": 1.1, "C1–H3": 1.1, "C1–C4": 1.41, "C4–N5": 1.18}, "bader_charge_e": -0.77, "bader_charges_e": {"C1": -0.37, "H2": 0.09, "H3": 0.09, "C4": 0.84, "N5": -1.41}, "work_function_eV": {"clean": 4.74, "with_it": 4.29}, "largest_move_of_a_slab_atom_Å": 0.13, "wavenumbers_cm-1": "98 141 160 225 335 366 510 667 972 987 1065 1367 2063 2966 3033", "poses_and_their_eV_above_it_on_the_structures_mesh": [["C to 1 Si; N to 1 Si", 0.0], ["C to 1 Si", 0.04], ["C to 1 Si", 0.05], ["C to 1 Si; C to 1 Ni and 1 Si; N to 1 Ni and 1 Si", 0.29], ["C to 1 Si; C to 1 Ni and 1 Si; N to 1 Si", 0.31]], "structure_Å": "C1 0.00 0.00 2.04; H2 0.99 -0.16 2.50; H3 -0.48 0.90 2.44; C4 -0.80 -1.16 2.12; N5 -1.37 -2.17 1.86; Si(s) 0.26 0.33 0.03; Si(s) -1.63 -2.89 0.04"}, "run_times": ["a search for a fragment's poses with the learned potential PET-MAD (113 atoms): 542 s on 16 vCPUs (AMD EPYC).", "relaxations with a learned potential, and not DFT (113 atoms): 27 s on one shared H100.", "rev-vdW-DF2 relaxation of a slab, 6 runs (108 to 113 atoms): 33 to 177 s each on 16 vCPUs (AMD EPYC, Intel Xeon).", "rev-vdW-DF2 single point on a slab, with a search for lower electronic states, 4 runs (108 to 113 atoms): 26 to 1,732 s each on 16 vCPUs (AMD EPYC, Intel Xeon).", "r²SCAN+rVV10 single point on a slab, with a search for lower electronic states, 2 runs (108 to 113 atoms): 128 to 178 s each on 16 vCPUs (AMD EPYC).", "optB88-vdW single point on a slab, with a search for lower electronic states, 2 runs (108 to 113 atoms): 47 to 55 s each on 16 vCPUs (AMD EPYC).", "RPBE single point on a slab, with a search for lower electronic states, 2 runs (108 to 113 atoms): 42 to 45 s each on 16 vCPUs (AMD EPYC).", "rev-vdW-DF2 force constants of an adsorbate by finite differences in the DFT code (113 atoms): 488 s on 16 vCPUs (AMD EPYC)."]}